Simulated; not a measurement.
{"series": "XPS shifts: pairs of H in oxygen vacancies in amorphous In–Ga–Zn oxides in which Zn is 5/6 of the cations", "what_changes": "how much of the rest is Ga, in place of In, and the rate of cooling where the members' names differ in it", "about": "These values are gathered from the members' own records, and the series may have further members that aren't given here. A pair of members is compared in the methods that have both. The methods disagree on it if two put it in opposite orders, each by more than any stated margin, and it's otherwise too close to tell if one is within that margin. Signs are counted likewise. A percentage is null where the mean size is within the margin. Agreement between methods doesn't show that they're right.", "quantities": [{"quantity": "the mean over a film of the O 1s shift of a hydroxyl's O at charge +2, with the hole, in eV", "methods_and_checks": ["Plane-wave PAW DFT in VASP 6.6.1, with the potentials In_d, Ga_d_GW, Zn, O and H, at 450 eV, in a periodic amorphous cell of about 72 metal atoms, made self-consistent at the one k-point (¼, ¼, ¼). Each run begins with a rough one in PBEsol, which in a charged cell gives a BRMIX warning, as it starts from neutral atoms. Every run is a single point at a structure that r²SCAN relaxed in our DFT code, in a cell that a learned potential had quenched. A defect's structure is a minimum from a search about one site. It needn't be the lowest there, nor its charge the stable one. The cell has one defect for about 100 O, and a uniform background cancels any charge. Its O are matched to the perfect film's by the least movement, which also names any vacant site, and a distance from the defect is from the nearest of that site and its H. r²SCAN and LAK are meta-GGAs, and HSE06 is a screened hybrid. A shift is a core electron's binding energy, as XPS sees it, less its element's mean in the perfect cell. An initial-state shift has no hole, and is that of the depth of r²SCAN's 1s level, for the metals too. A shift with the hole comes from the cost in total energy of taking an electron from one atom's O 1s, In 3d, Ga 2p or Zn 2p shell and out of the cell, while the valence electrons relax, without spin, and the atoms and the other core electrons are held. That cost less the 1s level's depth is set against its mean over eight O, or two atoms of that metal, drawn at random from the perfect cell, and the difference is added to the initial-state shift. A defect's cell is aligned with the perfect one on the levels of the half of the atoms that lie furthest from the defect. The atoms described are any hydroxyl's O, the nearest metal to any H on metal and, where electrons are trapped, the nearby metal or pair of metals whose spheres gain most s electrons in r²SCAN. Beside an H, those must also match the metals that hold the electrons in our DFT code. If that leaves no O or no metal, the most changed one is added, which is that within 4 Å whose 1s level the defect moves most, up or down. In, Ga and Zn count as bonded to O within 2.65, 2.35 and 2.5 Å, and to H within 2.45, 2.2 and 2.25, and H to O within 1.3. An initial-state shift can have the wrong sign beside a defect: in our first 450 or so defects, r²SCAN's hole added 0.4 to 1.0 eV at a hydroxyl, and took 0.3 to 1.0 eV from a metal with trapped electrons, 0.2 ± 0.1 from a hydride's metal and 0.1 ± 0.2 from an O beside a vacancy. Beside a charged defect that was alone, with no free carriers, the shifts would be roughly 0.2 eV higher for each positive charge and lower for each negative one, which can be 100% of them, and that isn't added. The few drawn atoms leave the zero of the shifts with a hole unsure by about 0.04 eV, or 8% of a shift of 0.5 eV. In five defects' cells, a cutoff of 600 eV or four k-points moved r²SCAN's shifts by at most 0.01 eV, or 2% of their mean size. Between gases, such shifts were within about 5% of those of PySCF with all electrons, though each metal had only two or three gases. No larger cell was tried, and no second code has repeated a film. Against hydroxyls' measured O 1s shifts in eight crystalline hydroxides and oxyhydroxides, r²SCAN's were 14% (0.16 eV) off on average, mostly too small, which passes our bar of 25%. LAK's and HSE06's were 12% off. In amorphous InGaZnO₄, ZnGa₂O₄ and ZnAl₂O₄, seven separations of O 1s from a metal's line, less the same in that metal's own oxide, were 92% (0.23 eV) off in r²SCAN, which misses that bar, though the sources themselves scatter by 0.1 to 0.3 eV. The shifts of metal–metal bonds in GaSe and InSe had the right sign and were 33% too small, but are too few for a test. No shift at a vacancy or a hydride was checked. Sites with no such form, which can be most of them, give no value. Two sites that lead to one form count once, and a quantity is over those that have it in all its methods. The methods share their atoms, so they can agree on a difference that is only the sample's scatter."], "members": [{"member": "In:Ga:Zn = 1:0:5, cooled at 30 K/ps", "note": "Over 6 values, with a standard error of about 0.20. In 1, the form leaves a lasting rearrangement of the film.", "r²SCAN": 1.55, "LAK": 1.7, "HSE06": 1.6}, {"member": "In:Ga:Zn = 0:1:5, cooled at 30 K/ps", "note": "Over 7 values, with a standard error of about 0.14. In 1, the form leaves a lasting rearrangement of the film.", "r²SCAN": 1.66, "LAK": 1.8, "HSE06": 1.69}], "agreement": {"margin": 0.29, "all methods": {"on_each_member's_sign": {"agree": 2, "disagree": 0}, "on_each_pair's_order": {"agree": 0, "disagree": 0, "too_close_to_tell": 1}}, "LAK against r²SCAN": {"on_each_member's_sign": {"agree": 2, "disagree": 0}, "on_each_pair's_order": {"agree": 0, "disagree": 0, "too_close_to_tell": 1}, "mean_difference": 0.145, "mean_absolute_difference_as_percent_of_the_mean_size": 9.0, "mean_absolute_difference_in_changes_between_members_as_percent_of_their_mean_size": null}, "HSE06 against r²SCAN": {"on_each_member's_sign": {"agree": 2, "disagree": 0}, "on_each_pair's_order": {"agree": 0, "disagree": 0, "too_close_to_tell": 1}, "mean_difference": 0.04, "mean_absolute_difference_as_percent_of_the_mean_size": 2.5, "mean_absolute_difference_in_changes_between_members_as_percent_of_their_mean_size": null}}}, {"quantity": "the mean over a film of the O 1s shift of the most changed O within 4 Å at charge 0, with the hole, in eV", "methods_and_checks": ["Plane-wave PAW DFT in VASP 6.6.1, with the potentials In_d, Ga_d_GW, Zn, O and H, at 450 eV, in a periodic amorphous cell of about 72 metal atoms, made self-consistent at the one k-point (¼, ¼, ¼). Each run begins with a rough one in PBEsol, which in a charged cell gives a BRMIX warning, as it starts from neutral atoms. Every run is a single point at a structure that r²SCAN relaxed in our DFT code, in a cell that a learned potential had quenched. A defect's structure is a minimum from a search about one site. It needn't be the lowest there, nor its charge the stable one. The cell has one defect for about 100 O, and a uniform background cancels any charge. Its O are matched to the perfect film's by the least movement, which also names any vacant site, and a distance from the defect is from the nearest of that site and its H. r²SCAN and LAK are meta-GGAs, and HSE06 is a screened hybrid. A shift is a core electron's binding energy, as XPS sees it, less its element's mean in the perfect cell. An initial-state shift has no hole, and is that of the depth of r²SCAN's 1s level, for the metals too. A shift with the hole comes from the cost in total energy of taking an electron from one atom's O 1s, In 3d, Ga 2p or Zn 2p shell and out of the cell, while the valence electrons relax, without spin, and the atoms and the other core electrons are held. That cost less the 1s level's depth is set against its mean over eight O, or two atoms of that metal, drawn at random from the perfect cell, and the difference is added to the initial-state shift. A defect's cell is aligned with the perfect one on the levels of the half of the atoms that lie furthest from the defect. The atoms described are any hydroxyl's O, the nearest metal to any H on metal and, where electrons are trapped, the nearby metal or pair of metals whose spheres gain most s electrons in r²SCAN. Beside an H, those must also match the metals that hold the electrons in our DFT code. If that leaves no O or no metal, the most changed one is added, which is that within 4 Å whose 1s level the defect moves most, up or down. In, Ga and Zn count as bonded to O within 2.65, 2.35 and 2.5 Å, and to H within 2.45, 2.2 and 2.25, and H to O within 1.3. An initial-state shift can have the wrong sign beside a defect: in our first 450 or so defects, r²SCAN's hole added 0.4 to 1.0 eV at a hydroxyl, and took 0.3 to 1.0 eV from a metal with trapped electrons, 0.2 ± 0.1 from a hydride's metal and 0.1 ± 0.2 from an O beside a vacancy. Beside a charged defect that was alone, with no free carriers, the shifts would be roughly 0.2 eV higher for each positive charge and lower for each negative one, which can be 100% of them, and that isn't added. The few drawn atoms leave the zero of the shifts with a hole unsure by about 0.04 eV, or 8% of a shift of 0.5 eV. In five defects' cells, a cutoff of 600 eV or four k-points moved r²SCAN's shifts by at most 0.01 eV, or 2% of their mean size. Between gases, such shifts were within about 5% of those of PySCF with all electrons, though each metal had only two or three gases. No larger cell was tried, and no second code has repeated a film. Against hydroxyls' measured O 1s shifts in eight crystalline hydroxides and oxyhydroxides, r²SCAN's were 14% (0.16 eV) off on average, mostly too small, which passes our bar of 25%. LAK's and HSE06's were 12% off. In amorphous InGaZnO₄, ZnGa₂O₄ and ZnAl₂O₄, seven separations of O 1s from a metal's line, less the same in that metal's own oxide, were 92% (0.23 eV) off in r²SCAN, which misses that bar, though the sources themselves scatter by 0.1 to 0.3 eV. The shifts of metal–metal bonds in GaSe and InSe had the right sign and were 33% too small, but are too few for a test. No shift at a vacancy or a hydride was checked. Sites with no such form, which can be most of them, give no value. Two sites that lead to one form count once, and a quantity is over those that have it in all its methods. The methods share their atoms, so they can agree on a difference that is only the sample's scatter."], "members": [{"member": "In:Ga:Zn = 1:0:5, cooled at 30 K/ps", "note": "Over 6 values, with a standard error of about 0.14.", "r²SCAN": -0.39, "LAK": -0.37, "HSE06": -0.39}, {"member": "In:Ga:Zn = 0:1:5, cooled at 30 K/ps", "note": "Over 8 values, with a standard error of about 0.20. In 5, the form leaves a lasting rearrangement of the film. In 1, the form lies over another that a wider search found at its site.", "r²SCAN": -0.34, "LAK": -0.34, "HSE06": -0.37}], "agreement": {"margin": 0.28, "all methods": {"on_each_member's_sign": {"agree": 2, "disagree": 0}, "on_each_pair's_order": {"agree": 0, "disagree": 0, "too_close_to_tell": 1}}, "LAK against r²SCAN": {"on_each_member's_sign": {"agree": 2, "disagree": 0}, "on_each_pair's_order": {"agree": 0, "disagree": 0, "too_close_to_tell": 1}, "mean_difference": 0.01, "mean_absolute_difference_as_percent_of_the_mean_size": 2.7, "mean_absolute_difference_in_changes_between_members_as_percent_of_their_mean_size": null}, "HSE06 against r²SCAN": {"on_each_member's_sign": {"agree": 2, "disagree": 0}, "on_each_pair's_order": {"agree": 0, "disagree": 0, "too_close_to_tell": 1}, "mean_difference": -0.015, "mean_absolute_difference_as_percent_of_the_mean_size": 4.1, "mean_absolute_difference_in_changes_between_members_as_percent_of_their_mean_size": null}}}, {"quantity": "the mean over a film of the Zn 2p shift of the nearest metal to an H on metal at charge 0, with the hole, in eV", "methods_and_checks": ["Plane-wave PAW DFT in VASP 6.6.1, with the potentials In_d, Ga_d_GW, Zn, O and H, at 450 eV, in a periodic amorphous cell of about 72 metal atoms, made self-consistent at the one k-point (¼, ¼, ¼). Each run begins with a rough one in PBEsol, which in a charged cell gives a BRMIX warning, as it starts from neutral atoms. Every run is a single point at a structure that r²SCAN relaxed in our DFT code, in a cell that a learned potential had quenched. A defect's structure is a minimum from a search about one site. It needn't be the lowest there, nor its charge the stable one. The cell has one defect for about 100 O, and a uniform background cancels any charge. Its O are matched to the perfect film's by the least movement, which also names any vacant site, and a distance from the defect is from the nearest of that site and its H. r²SCAN and LAK are meta-GGAs, and HSE06 is a screened hybrid. A shift is a core electron's binding energy, as XPS sees it, less its element's mean in the perfect cell. An initial-state shift has no hole, and is that of the depth of r²SCAN's 1s level, for the metals too. A shift with the hole comes from the cost in total energy of taking an electron from one atom's O 1s, In 3d, Ga 2p or Zn 2p shell and out of the cell, while the valence electrons relax, without spin, and the atoms and the other core electrons are held. That cost less the 1s level's depth is set against its mean over eight O, or two atoms of that metal, drawn at random from the perfect cell, and the difference is added to the initial-state shift. A defect's cell is aligned with the perfect one on the levels of the half of the atoms that lie furthest from the defect. The atoms described are any hydroxyl's O, the nearest metal to any H on metal and, where electrons are trapped, the nearby metal or pair of metals whose spheres gain most s electrons in r²SCAN. Beside an H, those must also match the metals that hold the electrons in our DFT code. If that leaves no O or no metal, the most changed one is added, which is that within 4 Å whose 1s level the defect moves most, up or down. In, Ga and Zn count as bonded to O within 2.65, 2.35 and 2.5 Å, and to H within 2.45, 2.2 and 2.25, and H to O within 1.3. An initial-state shift can have the wrong sign beside a defect: in our first 450 or so defects, r²SCAN's hole added 0.4 to 1.0 eV at a hydroxyl, and took 0.3 to 1.0 eV from a metal with trapped electrons, 0.2 ± 0.1 from a hydride's metal and 0.1 ± 0.2 from an O beside a vacancy. Beside a charged defect that was alone, with no free carriers, the shifts would be roughly 0.2 eV higher for each positive charge and lower for each negative one, which can be 100% of them, and that isn't added. The few drawn atoms leave the zero of the shifts with a hole unsure by about 0.04 eV, or 8% of a shift of 0.5 eV. In five defects' cells, a cutoff of 600 eV or four k-points moved r²SCAN's shifts by at most 0.01 eV, or 2% of their mean size. Between gases, such shifts were within about 5% of those of PySCF with all electrons, though each metal had only two or three gases. No larger cell was tried, and no second code has repeated a film. Against hydroxyls' measured O 1s shifts in eight crystalline hydroxides and oxyhydroxides, r²SCAN's were 14% (0.16 eV) off on average, mostly too small, which passes our bar of 25%. LAK's and HSE06's were 12% off. In amorphous InGaZnO₄, ZnGa₂O₄ and ZnAl₂O₄, seven separations of O 1s from a metal's line, less the same in that metal's own oxide, were 92% (0.23 eV) off in r²SCAN, which misses that bar, though the sources themselves scatter by 0.1 to 0.3 eV. The shifts of metal–metal bonds in GaSe and InSe had the right sign and were 33% too small, but are too few for a test. No shift at a vacancy or a hydride was checked. Sites with no such form, which can be most of them, give no value. Two sites that lead to one form count once, and a quantity is over those that have it in all its methods. The methods share their atoms, so they can agree on a difference that is only the sample's scatter."], "members": [{"member": "In:Ga:Zn = 1:0:5, cooled at 30 K/ps", "note": "Over 10 values, with a standard error of about 0.11.", "r²SCAN": 0.24, "LAK": 0.22, "HSE06": 0.25}, {"member": "In:Ga:Zn = 0:1:5, cooled at 30 K/ps", "note": "Over 10 values, with a standard error of about 0.10. In 6, the form leaves a lasting rearrangement of the film. In 1, the form lies over another that a wider search found at its site.", "r²SCAN": 0.3, "LAK": 0.28, "HSE06": 0.29}], "agreement": {"margin": 0.16, "all methods": {"on_each_member's_sign": {"agree": 2, "disagree": 0}, "on_each_pair's_order": {"agree": 0, "disagree": 0, "too_close_to_tell": 1}}, "LAK against r²SCAN": {"on_each_member's_sign": {"agree": 2, "disagree": 0}, "on_each_pair's_order": {"agree": 0, "disagree": 0, "too_close_to_tell": 1}, "mean_difference": -0.02, "mean_absolute_difference_as_percent_of_the_mean_size": 7.4, "mean_absolute_difference_in_changes_between_members_as_percent_of_their_mean_size": null}, "HSE06 against r²SCAN": {"on_each_member's_sign": {"agree": 2, "disagree": 0}, "on_each_pair's_order": {"agree": 0, "disagree": 0, "too_close_to_tell": 1}, "mean_difference": 0.0, "mean_absolute_difference_as_percent_of_the_mean_size": 3.7, "mean_absolute_difference_in_changes_between_members_as_percent_of_their_mean_size": null}}}, {"quantity": "the mean over a film of the change from the perfect film in the mean initial-state shift of the O other than a hydroxyl's within 4 Å of the defect at charge +2, in eV", "methods_and_checks": ["Plane-wave PAW DFT in VASP 6.6.1, with the potentials In_d, Ga_d_GW, Zn, O and H, at 450 eV, in a periodic amorphous cell of about 72 metal atoms, made self-consistent at the one k-point (¼, ¼, ¼). Each run begins with a rough one in PBEsol, which in a charged cell gives a BRMIX warning, as it starts from neutral atoms. Every run is a single point at a structure that r²SCAN relaxed in our DFT code, in a cell that a learned potential had quenched. A defect's structure is a minimum from a search about one site. It needn't be the lowest there, nor its charge the stable one. The cell has one defect for about 100 O, and a uniform background cancels any charge. Its O are matched to the perfect film's by the least movement, which also names any vacant site, and a distance from the defect is from the nearest of that site and its H. r²SCAN and LAK are meta-GGAs, and HSE06 is a screened hybrid. A shift is a core electron's binding energy, as XPS sees it, less its element's mean in the perfect cell. An initial-state shift has no hole, and is that of the depth of r²SCAN's 1s level, for the metals too. A shift with the hole comes from the cost in total energy of taking an electron from one atom's O 1s, In 3d, Ga 2p or Zn 2p shell and out of the cell, while the valence electrons relax, without spin, and the atoms and the other core electrons are held. That cost less the 1s level's depth is set against its mean over eight O, or two atoms of that metal, drawn at random from the perfect cell, and the difference is added to the initial-state shift. A defect's cell is aligned with the perfect one on the levels of the half of the atoms that lie furthest from the defect. The atoms described are any hydroxyl's O, the nearest metal to any H on metal and, where electrons are trapped, the nearby metal or pair of metals whose spheres gain most s electrons in r²SCAN. Beside an H, those must also match the metals that hold the electrons in our DFT code. If that leaves no O or no metal, the most changed one is added, which is that within 4 Å whose 1s level the defect moves most, up or down. In, Ga and Zn count as bonded to O within 2.65, 2.35 and 2.5 Å, and to H within 2.45, 2.2 and 2.25, and H to O within 1.3. An initial-state shift can have the wrong sign beside a defect: in our first 450 or so defects, r²SCAN's hole added 0.4 to 1.0 eV at a hydroxyl, and took 0.3 to 1.0 eV from a metal with trapped electrons, 0.2 ± 0.1 from a hydride's metal and 0.1 ± 0.2 from an O beside a vacancy. Beside a charged defect that was alone, with no free carriers, the shifts would be roughly 0.2 eV higher for each positive charge and lower for each negative one, which can be 100% of them, and that isn't added. The few drawn atoms leave the zero of the shifts with a hole unsure by about 0.04 eV, or 8% of a shift of 0.5 eV. In five defects' cells, a cutoff of 600 eV or four k-points moved r²SCAN's shifts by at most 0.01 eV, or 2% of their mean size. Between gases, such shifts were within about 5% of those of PySCF with all electrons, though each metal had only two or three gases. No larger cell was tried, and no second code has repeated a film. Against hydroxyls' measured O 1s shifts in eight crystalline hydroxides and oxyhydroxides, r²SCAN's were 14% (0.16 eV) off on average, mostly too small, which passes our bar of 25%. LAK's and HSE06's were 12% off. In amorphous InGaZnO₄, ZnGa₂O₄ and ZnAl₂O₄, seven separations of O 1s from a metal's line, less the same in that metal's own oxide, were 92% (0.23 eV) off in r²SCAN, which misses that bar, though the sources themselves scatter by 0.1 to 0.3 eV. The shifts of metal–metal bonds in GaSe and InSe had the right sign and were 33% too small, but are too few for a test. No shift at a vacancy or a hydride was checked. Sites with no such form, which can be most of them, give no value. Two sites that lead to one form count once, and a quantity is over those that have it in all its methods. The methods share their atoms, so they can agree on a difference that is only the sample's scatter."], "members": [{"member": "In:Ga:Zn = 1:0:5, cooled at 30 K/ps", "note": "Over 6 values, with a standard error of about 0.02. In 1, the form leaves a lasting rearrangement of the film.", "r²SCAN": 0.1}, {"member": "In:Ga:Zn = 0:1:5, cooled at 30 K/ps", "note": "Over 7 values, with a standard error of about 0.03. In 1, the form leaves a lasting rearrangement of the film.", "r²SCAN": 0.15}]}, {"quantity": "the mean over a film of the change from the perfect film in the mean initial-state shift of the O within 4 Å of the defect at charge 0, in eV", "methods_and_checks": ["Plane-wave PAW DFT in VASP 6.6.1, with the potentials In_d, Ga_d_GW, Zn, O and H, at 450 eV, in a periodic amorphous cell of about 72 metal atoms, made self-consistent at the one k-point (¼, ¼, ¼). Each run begins with a rough one in PBEsol, which in a charged cell gives a BRMIX warning, as it starts from neutral atoms. Every run is a single point at a structure that r²SCAN relaxed in our DFT code, in a cell that a learned potential had quenched. A defect's structure is a minimum from a search about one site. It needn't be the lowest there, nor its charge the stable one. The cell has one defect for about 100 O, and a uniform background cancels any charge. Its O are matched to the perfect film's by the least movement, which also names any vacant site, and a distance from the defect is from the nearest of that site and its H. r²SCAN and LAK are meta-GGAs, and HSE06 is a screened hybrid. A shift is a core electron's binding energy, as XPS sees it, less its element's mean in the perfect cell. An initial-state shift has no hole, and is that of the depth of r²SCAN's 1s level, for the metals too. A shift with the hole comes from the cost in total energy of taking an electron from one atom's O 1s, In 3d, Ga 2p or Zn 2p shell and out of the cell, while the valence electrons relax, without spin, and the atoms and the other core electrons are held. That cost less the 1s level's depth is set against its mean over eight O, or two atoms of that metal, drawn at random from the perfect cell, and the difference is added to the initial-state shift. A defect's cell is aligned with the perfect one on the levels of the half of the atoms that lie furthest from the defect. The atoms described are any hydroxyl's O, the nearest metal to any H on metal and, where electrons are trapped, the nearby metal or pair of metals whose spheres gain most s electrons in r²SCAN. Beside an H, those must also match the metals that hold the electrons in our DFT code. If that leaves no O or no metal, the most changed one is added, which is that within 4 Å whose 1s level the defect moves most, up or down. In, Ga and Zn count as bonded to O within 2.65, 2.35 and 2.5 Å, and to H within 2.45, 2.2 and 2.25, and H to O within 1.3. An initial-state shift can have the wrong sign beside a defect: in our first 450 or so defects, r²SCAN's hole added 0.4 to 1.0 eV at a hydroxyl, and took 0.3 to 1.0 eV from a metal with trapped electrons, 0.2 ± 0.1 from a hydride's metal and 0.1 ± 0.2 from an O beside a vacancy. Beside a charged defect that was alone, with no free carriers, the shifts would be roughly 0.2 eV higher for each positive charge and lower for each negative one, which can be 100% of them, and that isn't added. The few drawn atoms leave the zero of the shifts with a hole unsure by about 0.04 eV, or 8% of a shift of 0.5 eV. In five defects' cells, a cutoff of 600 eV or four k-points moved r²SCAN's shifts by at most 0.01 eV, or 2% of their mean size. Between gases, such shifts were within about 5% of those of PySCF with all electrons, though each metal had only two or three gases. No larger cell was tried, and no second code has repeated a film. Against hydroxyls' measured O 1s shifts in eight crystalline hydroxides and oxyhydroxides, r²SCAN's were 14% (0.16 eV) off on average, mostly too small, which passes our bar of 25%. LAK's and HSE06's were 12% off. In amorphous InGaZnO₄, ZnGa₂O₄ and ZnAl₂O₄, seven separations of O 1s from a metal's line, less the same in that metal's own oxide, were 92% (0.23 eV) off in r²SCAN, which misses that bar, though the sources themselves scatter by 0.1 to 0.3 eV. The shifts of metal–metal bonds in GaSe and InSe had the right sign and were 33% too small, but are too few for a test. No shift at a vacancy or a hydride was checked. Sites with no such form, which can be most of them, give no value. Two sites that lead to one form count once, and a quantity is over those that have it in all its methods. The methods share their atoms, so they can agree on a difference that is only the sample's scatter."], "members": [{"member": "In:Ga:Zn = 1:0:5, cooled at 30 K/ps", "note": "Over 6 values, with a standard error of about 0.01.", "r²SCAN": 0.0}, {"member": "In:Ga:Zn = 0:1:5, cooled at 30 K/ps", "note": "Over 8 values, with a standard error of about 0.04. In 5, the form leaves a lasting rearrangement of the film. In 1, the form lies over another that a wider search found at its site.", "r²SCAN": -0.04}]}, {"quantity": "the mean over a film of the change from the perfect film in the number of the cell's O other than a hydroxyl's with an initial-state shift of over +0.8 eV at charge +2", "methods_and_checks": ["Plane-wave PAW DFT in VASP 6.6.1, with the potentials In_d, Ga_d_GW, Zn, O and H, at 450 eV, in a periodic amorphous cell of about 72 metal atoms, made self-consistent at the one k-point (¼, ¼, ¼). Each run begins with a rough one in PBEsol, which in a charged cell gives a BRMIX warning, as it starts from neutral atoms. Every run is a single point at a structure that r²SCAN relaxed in our DFT code, in a cell that a learned potential had quenched. A defect's structure is a minimum from a search about one site. It needn't be the lowest there, nor its charge the stable one. The cell has one defect for about 100 O, and a uniform background cancels any charge. Its O are matched to the perfect film's by the least movement, which also names any vacant site, and a distance from the defect is from the nearest of that site and its H. r²SCAN and LAK are meta-GGAs, and HSE06 is a screened hybrid. A shift is a core electron's binding energy, as XPS sees it, less its element's mean in the perfect cell. An initial-state shift has no hole, and is that of the depth of r²SCAN's 1s level, for the metals too. A shift with the hole comes from the cost in total energy of taking an electron from one atom's O 1s, In 3d, Ga 2p or Zn 2p shell and out of the cell, while the valence electrons relax, without spin, and the atoms and the other core electrons are held. That cost less the 1s level's depth is set against its mean over eight O, or two atoms of that metal, drawn at random from the perfect cell, and the difference is added to the initial-state shift. A defect's cell is aligned with the perfect one on the levels of the half of the atoms that lie furthest from the defect. The atoms described are any hydroxyl's O, the nearest metal to any H on metal and, where electrons are trapped, the nearby metal or pair of metals whose spheres gain most s electrons in r²SCAN. Beside an H, those must also match the metals that hold the electrons in our DFT code. If that leaves no O or no metal, the most changed one is added, which is that within 4 Å whose 1s level the defect moves most, up or down. In, Ga and Zn count as bonded to O within 2.65, 2.35 and 2.5 Å, and to H within 2.45, 2.2 and 2.25, and H to O within 1.3. An initial-state shift can have the wrong sign beside a defect: in our first 450 or so defects, r²SCAN's hole added 0.4 to 1.0 eV at a hydroxyl, and took 0.3 to 1.0 eV from a metal with trapped electrons, 0.2 ± 0.1 from a hydride's metal and 0.1 ± 0.2 from an O beside a vacancy. Beside a charged defect that was alone, with no free carriers, the shifts would be roughly 0.2 eV higher for each positive charge and lower for each negative one, which can be 100% of them, and that isn't added. The few drawn atoms leave the zero of the shifts with a hole unsure by about 0.04 eV, or 8% of a shift of 0.5 eV. In five defects' cells, a cutoff of 600 eV or four k-points moved r²SCAN's shifts by at most 0.01 eV, or 2% of their mean size. Between gases, such shifts were within about 5% of those of PySCF with all electrons, though each metal had only two or three gases. No larger cell was tried, and no second code has repeated a film. Against hydroxyls' measured O 1s shifts in eight crystalline hydroxides and oxyhydroxides, r²SCAN's were 14% (0.16 eV) off on average, mostly too small, which passes our bar of 25%. LAK's and HSE06's were 12% off. In amorphous InGaZnO₄, ZnGa₂O₄ and ZnAl₂O₄, seven separations of O 1s from a metal's line, less the same in that metal's own oxide, were 92% (0.23 eV) off in r²SCAN, which misses that bar, though the sources themselves scatter by 0.1 to 0.3 eV. The shifts of metal–metal bonds in GaSe and InSe had the right sign and were 33% too small, but are too few for a test. No shift at a vacancy or a hydride was checked. Sites with no such form, which can be most of them, give no value. Two sites that lead to one form count once, and a quantity is over those that have it in all its methods. The methods share their atoms, so they can agree on a difference that is only the sample's scatter."], "members": [{"member": "In:Ga:Zn = 1:0:5, cooled at 30 K/ps", "note": "Over 6 values, with a standard error of about 0.21. In 1, the form leaves a lasting rearrangement of the film.", "r²SCAN": 0.33}, {"member": "In:Ga:Zn = 0:1:5, cooled at 30 K/ps", "note": "Over 7 values, with a standard error of about 0.40. In 1, the form leaves a lasting rearrangement of the film.", "r²SCAN": 1.14}]}, {"quantity": "the mean over a film of the change from the perfect film in the number of the cell's O with an initial-state shift of over +0.8 eV at charge 0", "methods_and_checks": ["Plane-wave PAW DFT in VASP 6.6.1, with the potentials In_d, Ga_d_GW, Zn, O and H, at 450 eV, in a periodic amorphous cell of about 72 metal atoms, made self-consistent at the one k-point (¼, ¼, ¼). Each run begins with a rough one in PBEsol, which in a charged cell gives a BRMIX warning, as it starts from neutral atoms. Every run is a single point at a structure that r²SCAN relaxed in our DFT code, in a cell that a learned potential had quenched. A defect's structure is a minimum from a search about one site. It needn't be the lowest there, nor its charge the stable one. The cell has one defect for about 100 O, and a uniform background cancels any charge. Its O are matched to the perfect film's by the least movement, which also names any vacant site, and a distance from the defect is from the nearest of that site and its H. r²SCAN and LAK are meta-GGAs, and HSE06 is a screened hybrid. A shift is a core electron's binding energy, as XPS sees it, less its element's mean in the perfect cell. An initial-state shift has no hole, and is that of the depth of r²SCAN's 1s level, for the metals too. A shift with the hole comes from the cost in total energy of taking an electron from one atom's O 1s, In 3d, Ga 2p or Zn 2p shell and out of the cell, while the valence electrons relax, without spin, and the atoms and the other core electrons are held. That cost less the 1s level's depth is set against its mean over eight O, or two atoms of that metal, drawn at random from the perfect cell, and the difference is added to the initial-state shift. A defect's cell is aligned with the perfect one on the levels of the half of the atoms that lie furthest from the defect. The atoms described are any hydroxyl's O, the nearest metal to any H on metal and, where electrons are trapped, the nearby metal or pair of metals whose spheres gain most s electrons in r²SCAN. Beside an H, those must also match the metals that hold the electrons in our DFT code. If that leaves no O or no metal, the most changed one is added, which is that within 4 Å whose 1s level the defect moves most, up or down. In, Ga and Zn count as bonded to O within 2.65, 2.35 and 2.5 Å, and to H within 2.45, 2.2 and 2.25, and H to O within 1.3. An initial-state shift can have the wrong sign beside a defect: in our first 450 or so defects, r²SCAN's hole added 0.4 to 1.0 eV at a hydroxyl, and took 0.3 to 1.0 eV from a metal with trapped electrons, 0.2 ± 0.1 from a hydride's metal and 0.1 ± 0.2 from an O beside a vacancy. Beside a charged defect that was alone, with no free carriers, the shifts would be roughly 0.2 eV higher for each positive charge and lower for each negative one, which can be 100% of them, and that isn't added. The few drawn atoms leave the zero of the shifts with a hole unsure by about 0.04 eV, or 8% of a shift of 0.5 eV. In five defects' cells, a cutoff of 600 eV or four k-points moved r²SCAN's shifts by at most 0.01 eV, or 2% of their mean size. Between gases, such shifts were within about 5% of those of PySCF with all electrons, though each metal had only two or three gases. No larger cell was tried, and no second code has repeated a film. Against hydroxyls' measured O 1s shifts in eight crystalline hydroxides and oxyhydroxides, r²SCAN's were 14% (0.16 eV) off on average, mostly too small, which passes our bar of 25%. LAK's and HSE06's were 12% off. In amorphous InGaZnO₄, ZnGa₂O₄ and ZnAl₂O₄, seven separations of O 1s from a metal's line, less the same in that metal's own oxide, were 92% (0.23 eV) off in r²SCAN, which misses that bar, though the sources themselves scatter by 0.1 to 0.3 eV. The shifts of metal–metal bonds in GaSe and InSe had the right sign and were 33% too small, but are too few for a test. No shift at a vacancy or a hydride was checked. Sites with no such form, which can be most of them, give no value. Two sites that lead to one form count once, and a quantity is over those that have it in all its methods. The methods share their atoms, so they can agree on a difference that is only the sample's scatter."], "members": [{"member": "In:Ga:Zn = 1:0:5, cooled at 30 K/ps", "note": "Over 6 values, with a standard error of about 0.17.", "r²SCAN": 0.17}, {"member": "In:Ga:Zn = 0:1:5, cooled at 30 K/ps", "note": "Over 8 values, with a standard error of about 0.52. In 5, the form leaves a lasting rearrangement of the film. In 1, the form lies over another that a wider search found at its site.", "r²SCAN": 0.12}]}]}